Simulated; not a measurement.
{"material": "amorphous SiO₂/largely crystalline HfO₂ with an oxide layer of 75% Zr and 25% B", "family": "dipole layers between amorphous silica and largely crystalline hafnia", "design": {"dopant": "B", "codopant": "Zr", "share": 75}, "added_cations_1e14_per_cm2": {"B": 1.81, "Zr": 5.44}, "method": "Learned potentials made this structure. NEP89 quenched the two films, and PET-MAD relaxed them, and then, with every mass set to 25 u, melted the middle of the stack at 5000 K, held it at 3200 K for 4.5 ps, cooled it to 1400 K in 9 ps and then to 100 K, and relaxed it. r²SCAN at 500 eV (PAW, Γ point, dipole correction) then relaxed it for up to 12 steps, towards 0.12 eV/Å. Atoms tagged 0 stayed where the potentials put them, and those tagged 2 moved as one body. The undoped stacks' and crystalline oxides' values were calculated beforehand in the DFT code, with the same PAW files. A threshold shift is the vacuum step of a blank, which is the same stack with a layer of HfO₂, less this stack's.", "check_against_measurements": "This method missed its check: for six elements, differences between mean shifts were 0.32 V off, where 0.25 was allowed and predicting no change gives 0.44. That supports a large change's direction, and not its size. The other quantities are unchecked. No measured shift was compared for B. No measured shift was compared for Zr.", "limits": "There is no silicon channel, gate metal or fixed charge, and the layer was put at the interface by hand. The potentials have no explicit long-range electrostatics. PET-MAD's energies favour large dipoles more than r²SCAN's do, so it probably exaggerates differences between layers. The slab's free faces can set its gap. The melt's height is fixed by an assumed volume for each oxide, which the added thickness mostly repeats.", "note": "This is one small glass. Its step scatters from glass to glass by 0.6 to 1.2 V, depending on the layer, so only the mean of many is a prediction. A state's shares are as the DFT code divides it among the atoms, and another division would give other shares.", "zero_of_the_shifts": "The blank only adds HfO₂ to HfO₂, which should shift nothing, yet its vacuum step lies 0.26 ± 0.05 V from that of the stack with no layer, for an unknown cause. So the zero of these shifts is unsure by about that much, and those from the blank were mostly more negative than the measured ones. This layer's mean shift is negative from the blank and positive from the stack with no layer, so the calculation doesn't show which way it moves a threshold.", "threshold_shift_of_all_cells_V": {"mean": -0.106, "standard_error": 0.074, "cells": 128, "mean_from_the_stack_with_no_layer": 0.158}, "r2SCAN": {"vacuum_step_hafnia_less_silica_eV": -4.367, "slab_gap_eV": 1.19, "highest_filled_state_shares": {"O": 0.96, "Si": 0.03, "Hf": 0.0, "Zr": 0.01, "B": 0.0}, "lowest_empty_state_shares": {"O": 0.4, "Si": 0.0, "Hf": 0.6, "Zr": 0.0, "B": 0.0}, "threshold_shift_V": 2.75, "largest_force_left_eV_per_angstrom": 0.941, "dopants": {"B": {"effective_coordination_number": 2.91, "oxygen_bond_angstrom": 1.372, "share_of_its_oxygens_on_Si": 0.17, "share_of_its_oxygens_on_Hf": 0.5}, "Zr": {"effective_coordination_number": 4.51, "oxygen_bond_angstrom": 2.034, "share_of_its_oxygens_on_Si": 0.5, "share_of_its_oxygens_on_Hf": 0.38}}, "Si_O_Si_bridges": 39, "oxygens_on_one_Si": 18, "O_O_bonds": 0}, "structure_from_the_learned_potentials": {"cell_angstrom": [10.5, 10.5, 29.0], "elements": "O O O O Si O Si O O O O O Si O O Si Si Si O Si Si O O O Si O Si O O Si O O O Si O O O O O Si Si O O Si O O O O O Si Si O O O O O O Si Si O Si O O O Si Si O O Si O O Si O O Hf Hf O O O O O O O O O Hf Hf O Hf O Hf Hf Hf Hf O O Hf O Hf O O O O O O O O Hf Hf O Hf Hf Hf O O O Hf O O O O O O Hf O Hf O O O O O O Hf Hf O O O Hf O O O O Hf Hf O O O O O O Zr Zr O B Zr B O O Zr O O O Zr O O O Zr", "tags": "10110000110111101011100100001110110111110001000101110100000011100101001011211212112221121211122221221211121222221122222121121111121221211112221211111111111111111111111", "positions_angstrom": [[2.036, 7.35, 10.371], [8.443, 6.073, 7.744], [6.679, 6.218, 11.954], [6.193, 0.427, 11.942], [9.724, 2.888, 8.226], [2.887, 0.908, 7.93], [4.263, 3.494, 6.898], [10.034, 6.24, 5.734], [0.748, 9.41, 10.009], [7.996, 9.092, 12.848], [4.219, 4.968, 6.231], [8.911, 6.004, 10.551], [3.416, 1.77, 9.19], [4.554, 6.797, 10.567], [10.361, 8.142, 12.077], [7.697, 0.242, 5.755], [2.989, 3.706, 11.104], [8.454, 5.959, 6.111], [5.811, 3.486, 17.846], [3.688, 5.447, 19.205], [5.243, 6.951, 12.013], [3.634, 6.554, 8.093], [2.22, 6.694, 5.928], [2.31, 3.694, 12.585], [1.938, 1.7, 6.844], [7.77, 4.581, 5.521], [6.352, 8.117, 6.015], [4.83, 7.526, 5.87], [7.207, 4.587, 9.215], [5.922, 0.46, 10.324], [3.589, 4.072, 14.846], [3.028, 2.708, 6.142], [8.908, 8.793, 8.917], [8.68, 5.269, 9.102], [8.655, 2.882, 7.038], [9.262, 1.948, 9.435], [5.458, 8.51, 12.395], [4.444, 9.267, 16.351], [2.46, 2.356, 10.352], [2.864, 2.928, 13.915], [7.491, 9.409, 8.398], [9.236, 10.458, 5.312], [0.541, 7.594, 7.829], [9.525, 8.803, 13.312], [6.641, 9.567, 5.283], [3.904, 3.24, 8.49], [10.012, 4.357, 8.86], [6.582, 9.644, 9.711], [6.643, 8.289, 7.598], [3.214, 6.425, 9.712], [8.122, 5.46, 11.867], [10.17, 10.22, 13.787], [7.672, 0.173, 7.389], [2.251, 9.217, 12.264], [0.144, 10.117, 7.596], [0.609, 8.67, 5.428], [5.844, 3.1, 6.727], [0.024, 8.908, 8.677], [0.727, 7.261, 6.229], [7.322, 1.73, 5.203], [1.237, 8.467, 11.221], [1.676, 2.134, 14.721], [2.655, 4.975, 10.155], [1.306, 0.767, 5.671], [0.179, 10.134, 5.966], [6.49, 9.647, 12.878], [0.671, 2.4, 7.644], [7.807, 3.881, 11.862], [3.73, 6.478, 6.495], [7.495, 7.1, 5.469], [4.372, 0.693, 9.948], [7.357, 3.101, 6.109], [7.74, 5.418, 19.722], [2.812, 0.216, 18.133], [7.568, 7.222, 23.369], [1.419, 3.682, 19.764], [1.524, 7.911, 14.093], [8.715, 1.972, 23.797], [4.192, 1.719, 16.354], [9.042, 3.723, 21.984], [5.284, 2.089, 20.099], [0.022, 8.848, 20.058], [3.465, 5.468, 23.794], [1.068, 3.719, 21.791], [1.029, 8.971, 23.749], [1.41, 0.24, 19.691], [9.49, 2.138, 18.151], [8.717, 8.97, 23.797], [6.72, 3.637, 19.685], [6.316, 3.724, 21.784], [4.063, 9.019, 18.415], [4.065, 1.923, 18.297], [1.481, 7.264, 19.791], [7.568, 3.722, 23.37], [3.471, 8.975, 23.793], [6.275, 8.973, 23.738], [4.907, 8.974, 22.264], [6.495, 7.195, 15.178], [10.159, 8.972, 22.275], [3.47, 1.972, 23.793], [9.746, 1.657, 16.274], [3.787, 3.722, 21.976], [8.305, 7.198, 18.026], [3.265, 4.057, 18.456], [2.487, 5.444, 20.329], [3.791, 7.223, 21.984], [5.394, 0.225, 18.299], [4.907, 1.974, 22.263], [7.571, 0.221, 23.37], [1.026, 1.974, 23.752], [10.158, 1.973, 22.276], [2.32, 3.721, 23.374], [6.684, 0.184, 19.764], [2.456, 10.02, 14.52], [9.04, 7.225, 21.979], [6.27, 5.473, 23.741], [2.32, 7.222, 23.374], [6.317, 7.221, 21.782], [1.07, 7.225, 21.79], [5.154, 5.413, 19.944], [3.79, 0.225, 21.977], [0.419, 7.114, 18.063], [7.815, 1.884, 19.401], [2.325, 0.222, 23.375], [3.99, 1.812, 13.554], [6.824, 7.339, 19.598], [0.182, 3.781, 18.154], [2.524, 1.996, 19.777], [10.499, 2.106, 20.132], [1.023, 5.476, 23.742], [5.769, 7.774, 17.955], [8.713, 5.475, 23.793], [4.904, 5.472, 22.266], [4.214, 0.436, 14.93], [6.274, 1.975, 23.737], [5.282, 8.94, 20.152], [10.468, 5.518, 20.102], [9.424, 5.524, 18.335], [7.882, 9.077, 19.738], [9.043, 0.222, 21.984], [1.069, 0.221, 21.794], [6.318, 0.221, 21.784], [9.525, 8.932, 18.135], [10.154, 5.475, 22.269], [9.382, 7.845, 14.668], [8.867, 5.682, 13.276], [2.757, 6.537, 15.952], [10.345, 0.313, 18.431], [6.078, 10.085, 14.436], [6.642, 1.739, 9.717], [0.561, 0.565, 15.297], [8.237, 6.122, 15.029], [8.088, 3.871, 17.683], [2.099, 9.026, 13.61], [0.85, 7.263, 15.841], [6.815, 4.007, 17.035], [9.822, 5.748, 16.21], [2.539, 8.986, 19.87], [6.42, 3.448, 10.554], [7.978, 9.77, 17.13], [6.652, 4.742, 15.925], [4.601, 3.681, 11.278], [4.364, 5.795, 15.123], [0.408, 9.161, 16.496], [3.329, 6.927, 18.6], [4.389, 6.343, 13.264], [6.424, 8.857, 16.272]]}, "structure_after_r2SCAN": {"cell_angstrom": [10.5, 10.5, 29.0], "elements": "O O O O Si O Si O O O O O Si O O Si Si Si O Si Si O O O Si O Si O O Si O O O Si O O O O O Si Si O O Si O O O O O Si Si O O O O O O Si Si O Si O O O Si Si O O Si O O Si O O Hf Hf O O O O O O O O O Hf Hf O Hf O Hf Hf Hf Hf O O Hf O Hf O O O O O O O O Hf Hf O Hf Hf Hf O O O Hf O O O O O O Hf O Hf O O O O O O Hf Hf O O O Hf O O O O Hf Hf O O O O O O Zr Zr O B Zr B O O Zr O O O Zr O O O Zr", "tags": "10110000110111101011100100001110110111110001000101110100000011100101001011211212112221121211122221221211121222221122222121121111121221211112221211111111111111111111111", "positions_angstrom": [[2.391, 7.44, 10.393], [8.443, 6.073, 7.744], [7.061, 6.404, 12.09], [6.527, 0.727, 11.621], [9.724, 2.888, 8.226], [2.887, 0.908, 7.93], [4.263, 3.494, 6.898], [10.034, 6.24, 5.734], [0.853, 9.402, 9.954], [8.58, 9.639, 12.392], [4.219, 4.968, 6.231], [9.092, 6.176, 10.459], [3.478, 1.772, 9.198], [4.967, 7.106, 10.448], [10.827, 8.283, 12.172], [7.697, 0.242, 5.755], [3.686, 3.713, 11.078], [8.454, 5.959, 6.111], [7.034, 3.734, 17.743], [4.919, 5.87, 19.097], [5.71, 7.24, 11.865], [3.634, 6.554, 8.093], [2.22, 6.694, 5.928], [3.15, 3.824, 12.639], [1.938, 1.7, 6.844], [7.77, 4.581, 5.521], [6.352, 8.117, 6.015], [4.83, 7.526, 5.87], [7.32, 4.624, 9.387], [5.84, 0.5, 10.085], [4.546, 4.371, 14.805], [3.028, 2.708, 6.142], [8.916, 8.827, 8.967], [8.753, 5.32, 9.099], [8.655, 2.882, 7.038], [8.994, 2.187, 9.501], [6.011, 8.78, 12.308], [5.553, 9.584, 16.268], [2.761, 2.485, 10.474], [3.86, 3.165, 13.921], [7.491, 9.409, 8.398], [9.236, 10.458, 5.312], [0.541, 7.594, 7.829], [9.934, 9.192, 13.175], [6.641, 9.567, 5.283], [3.904, 3.24, 8.49], [10.012, 4.357, 8.86], [6.565, 9.627, 9.697], [6.643, 8.289, 7.598], [3.582, 6.531, 9.735], [8.433, 5.542, 11.806], [10.754, 10.517, 13.685], [7.672, 0.173, 7.389], [2.643, 9.461, 12.057], [0.144, 10.117, 7.596], [0.609, 8.67, 5.428], [5.844, 3.1, 6.727], [0.024, 8.908, 8.677], [0.727, 7.261, 6.229], [7.322, 1.73, 5.203], [1.582, 8.592, 11.138], [2.776, 2.254, 14.815], [3.267, 5.099, 10.346], [1.306, 0.767, 5.671], [0.179, 10.134, 5.966], [7.025, 10.007, 12.566], [0.671, 2.4, 7.644], [8.226, 3.979, 11.929], [3.73, 6.478, 6.495], [7.495, 7.1, 5.469], [4.234, 0.519, 10.002], [7.357, 3.101, 6.109], [8.971, 5.803, 19.659], [3.97, 0.556, 18.031], [8.878, 7.644, 23.273], [2.673, 4.093, 19.64], [2.157, 8.154, 13.96], [10.026, 2.395, 23.701], [5.236, 2.008, 16.25], [10.352, 4.146, 21.888], [6.546, 2.492, 20.044], [1.268, 9.267, 19.976], [4.776, 5.891, 23.699], [2.378, 4.142, 21.695], [2.339, 9.394, 23.654], [2.624, 0.612, 19.566], [10.71, 2.537, 18.063], [10.027, 9.393, 23.701], [7.952, 4.021, 19.581], [7.627, 4.147, 21.688], [5.29, 9.414, 18.321], [5.26, 2.305, 18.135], [2.683, 7.679, 19.662], [8.878, 4.144, 23.275], [4.782, 9.398, 23.698], [7.586, 9.396, 23.642], [6.218, 9.397, 22.168], [7.088, 7.211, 15.244], [11.47, 9.395, 22.179], [4.781, 2.395, 23.697], [10.717, 2.002, 16.199], [5.097, 4.144, 21.88], [9.498, 7.592, 18.027], [4.502, 4.479, 18.356], [3.735, 5.866, 20.234], [5.102, 7.645, 21.888], [6.537, 0.657, 18.226], [6.217, 2.396, 22.168], [8.881, 0.643, 23.274], [2.337, 2.396, 23.656], [11.469, 2.396, 22.18], [3.631, 4.143, 23.278], [7.871, 0.608, 19.645], [3.251, 10.204, 14.28], [10.35, 7.648, 21.883], [7.581, 5.895, 23.645], [3.631, 7.644, 23.279], [7.628, 7.643, 21.686], [2.38, 7.647, 21.694], [6.392, 5.828, 19.825], [5.101, 0.647, 21.881], [1.556, 7.528, 17.962], [9.064, 2.26, 19.338], [3.636, 0.644, 23.28], [4.998, 2.069, 13.542], [8.035, 7.764, 19.486], [1.407, 4.19, 18.042], [3.748, 2.392, 19.637], [11.763, 2.517, 20.042], [2.333, 5.899, 23.646], [7.009, 8.234, 17.853], [10.024, 5.897, 23.698], [6.215, 5.894, 22.17], [4.998, 0.666, 14.856], [7.585, 2.397, 23.642], [6.528, 9.359, 20.074], [11.716, 5.928, 20.002], [10.601, 5.914, 18.247], [9.104, 9.527, 19.641], [10.354, 0.644, 21.888], [2.38, 0.644, 21.699], [7.629, 0.644, 21.688], [10.593, 9.365, 18.006], [11.465, 5.898, 22.174], [9.45, 8.396, 14.577], [9.397, 5.915, 13.093], [3.654, 6.907, 15.907], [11.537, 0.697, 18.317], [6.835, 10.359, 14.206], [6.323, 1.686, 9.172], [1.357, 0.813, 15.09], [9.025, 6.352, 14.874], [9.283, 4.228, 17.689], [2.723, 9.258, 13.392], [1.816, 7.546, 15.761], [8.056, 4.197, 16.922], [10.742, 6.194, 16.057], [3.778, 9.37, 19.801], [7.233, 3.006, 10.42], [8.99, 10.054, 16.987], [7.981, 4.713, 15.712], [5.259, 3.449, 11.063], [5.164, 6.199, 14.878], [1.268, 9.502, 16.272], [4.551, 7.334, 18.474], [4.742, 6.772, 13.108], [7.521, 9.123, 15.944]]}, "run_times": ["melt and quench of 2 cells with the learned potential PET-MAD, 64 runs (167 atoms): 2,121 to 6,222 s each on 4 vCPUs (AMD EPYC, Intel Xeon).", "r²SCAN relaxation, 128 runs (167 atoms): 126 to 1,137 s each on 16 vCPUs (AMD EPYC, Intel Xeon).", "HSE06 single point, 4 runs (167 atoms): 639 to 1,405 s each on 16 vCPUs (AMD EPYC, Intel Xeon)."]}